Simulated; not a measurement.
{"step": "CH2NH2* → CH2* + NH2*", "face": "RuAl(110)", "about": "Part of a network of reactions for the thermal atomic layer deposition of RuAl on itself. The slab was cut from the crystal at rev-vdW-DF2's lattice (a = 2.993 Å), and is 6.3 Å thick, with its lowest 50% of atoms held and Al and Ru outermost. In rev-vdW-DF2 its surface energy is 42% above that of the lowest face that was tried, (100), at chemical potentials midway between those of the film's equilibria with its two neighbouring solids. In rev-vdW-DF2's tests of this slab with Cl, CO and an adatom, a finer k-mesh than the energies' moved an energy of adsorption by up to 0.007 eV (0.4%), a wider cell (where the site was the same) by 0.01 eV (0.6%), and more held layers by 0.05 eV (2.7%), where the percentages are of those energies' mean size. The clean slab has no moment in rev-vdW-DF2, but r²SCAN+rVV10 has a magnetic state that is 1 meV an atom lower, which isn't used.", "method": "Plane-wave PAW DFT in our DFT code. rev-vdW-DF2 made the structures and vibrations, from starts that learned potentials proposed, and r²SCAN+rVV10, optB88-vdW and RPBE are single points on those structures. optB88-vdW is close kin to rev-vdW-DF2, so their agreement shows little, and RPBE has no dispersion, so it binds large fragments too weakly. A star marks what is adsorbed. Each fragment is alone in its cell on a clean face, where a film that grows is crowded and rough. Energies are electronic, with no zero-point energy unless they say so. The slab is Al32Ru32, with its lowest 32 atoms held, in a cell of 1.01 nm² by 22.5 Å, with a dipole correction. Its k-mesh is 2×2 shifted for structures and 3×3 for energies, which are extrapolated from a Gaussian smearing of 0.2 eV. Each energy had a search for lower electronic states. rev-vdW-DF2's also tested for a magnet, and the other methods have spin only where it found one. Wavenumbers are with the slab held still, so by the reduced mass the stretch of a bond to one of its atoms is too low, by up to about half where that atom is much the lighter. Reactants and products are each at their lowest found, and apart, from runs that aren't among those timed here. Atoms count as bonded within 1.22 times the sum of their covalent radii plus 0.1 Å, and hollows of different stacking aren't told apart.", "search": "The learned potential PET-MAD began 18 scans and 40 guesses with the bonds half made, and refined the lowest, which it also tried at 24 other places. Another learned potential climbed from 32 copies of the lowest tops. DFT tried 3 of the lowest paths, and a lower one may exist. Moves between sites and conformers are taken to be faster than the step. One calculator jumped between all these structures, which is the likely cause of any warning on its trajectory's energy.", "known_errors": ["Against 15 barriers of small molecules on Ru, Rh, Ir and NiAl, derived from measurements (three are those of functionals that match molecular beams, one of them RPBE), the mean absolute error was 0.41 eV (46% of the mean size) in rev-vdW-DF2, 0.50 (55%) in r²SCAN+rVV10, 0.35 (39%) in optB88-vdW and 0.16 (18%) in RPBE. On average rev-vdW-DF2 put the 7 from the gas 0.56 eV (77%) too low, the 5 splittings on the surface 0.29 eV (31%) too low and the 3 recombinations 0.28 eV (22%) too high. In rev-vdW-DF2, 29 differences between them of over 0.2 eV (0.87 on average) were 58% off, and 86% had the right sign. So rev-vdW-DF2 missed our pass mark (0.2 eV and 25%, with differences under 50% off and 85% right in sign). RPBE met it. Trends between faces are barely tested. No measured case had a halogen, a precursor or a large ligand, or was on Mo or a silicide.", "A random 162 steps were searched again on PET-MAD alone, about three times as hard and from another seed. In rev-vdW-DF2 its top was over 0.1 eV lower (about 14% of a typical barrier) in 24, and that much higher in 11. Only 10 of the lower ones were converged saddles that lead to the products, and those were at most 0.5 eV lower.", "As a test of the program alone, VASP made r²SCAN+rVV10 single points on the same structures for 1099 steps of smaller fragments without spin. Its barriers differed from our DFT code's by a mean 0.004 eV (0.6% of their mean size), and by at most 0.03."], "outcome": "The top is a saddle that was converged on DFT's forces, with a negative curvature along its mode. DFT relaxations from its two sides gave the structures before and after it. Those could stop at 0.05 eV/Å, so either may be a shelf and no true minimum.", "top_above_the_reactants_eV": {"rev-vdW-DF2": 0.94, "r²SCAN+rVV10": 0.86, "optB88-vdW": 0.97, "RPBE": 1.04, "range": "0.18 eV, 19% of their mean size (0.11 eV without RPBE)"}, "reaction_energy_eV": {"rev-vdW-DF2": -0.28, "r²SCAN+rVV10": -0.45, "optB88-vdW": -0.24, "RPBE": -0.21, "range": "0.24 eV, 81% of their mean size (0.21 eV without RPBE)", "signs": "agree"}, "rates": {"about": "By transition-state theory, at kT/h over the highest in free energy of the top and the two sides, with no tunnelling, diffusion or count of equivalent paths. Where two fragments meet, a constant is per site, and is to be multiplied by both coverages. The adsorbate's atoms vibrate harmonically on a rigid slab, with imaginary modes and those under 50 cm⁻¹ raised to that, which understates the entropy of what is loosely bound.", "°C": [200, 300, 400], "forward": {"rev-vdW-DF2_zero_point_change_to_the_top_eV": -0.21, "rev-vdW-DF2_prefactor_over_the_top_at_300_°C_per_s": "7.0e+12", "log10_rate_constant_per_s": {"rev-vdW-DF2": [4.9, 6.4, 7.4], "r²SCAN+rVV10": [5.8, 7.1, 8.0], "optB88-vdW": [4.6, 6.1, 7.2], "RPBE": [3.8, 5.5, 6.7], "range": [2.0, 1.6, 1.3], "range_without_RPBE": [1.2, 1.0, 0.8]}}, "backward": {"rev-vdW-DF2_zero_point_change_to_the_top_eV": -0.08, "rev-vdW-DF2_prefactor_over_the_top_at_300_°C_per_s": "1.0e+13", "log10_rate_constant_per_s": {"rev-vdW-DF2": [0.8, 3.0, 4.5], "r²SCAN+rVV10": [-0.2, 2.2, 3.8], "optB88-vdW": [0.9, 3.0, 4.5], "RPBE": [0.5, 2.7, 4.2], "range": [1.1, 0.8, 0.7], "range_without_RPBE": [1.1, 0.8, 0.7]}}}, "in_rev-vdW-DF2": {"apart": {"CH2NH2*": "C to 1 Ru; N to 1 Ru", "CH2*": "C to 1 Al and 2 Ru", "NH2*": "N to 2 Ru"}, "along_the_path": {"before": {"eV_against_the_top_on_the_structures_mesh": -0.67, "parting_C1–N4_Å": 1.5, "bonded": "C to 1 Al and 2 Ru; H to 1 Ru; N to 1 Al"}, "top": {"eV_against_the_top_on_the_structures_mesh": 0.0, "parting_C1–N4_Å": 2.09, "bonded": "C to 1 Al and 2 Ru; H to 1 Ru; N to 1 Al"}, "after": {"eV_against_the_top_on_the_structures_mesh": -1.84, "parting_C1–N4_Å": 3.28, "bonded": "C to 2 Al and 2 Ru; H to 2 Ru; N to 1 Al and 1 Ru"}}, "at_the_top": {"bonds_to_the_slab_Å": {"C1–Ru(s)": [2.03, 2.12], "C1–Al(s)": [2.37], "H2–Ru(s)": [1.79], "N4–Al(s)": [1.92]}, "own_bonds_Å": {"C1–H2": 1.22, "C1–H3": 1.1, "N4–H5": 1.03, "N4–H6": 1.03}, "bader_charge_e": -0.83, "bader_charges_e": {"C1": -0.43, "H2": 0.01, "H3": 0.08, "N4": -1.2, "H5": 0.36, "H6": 0.36}, "work_function_eV": {"clean": 4.91, "with_it": 4.25}, "d_band_centre_of_the_bonded_atoms_when_clean_eV": -0.83, "largest_move_of_a_slab_atom_Å": 0.11, "wavenumbers_cm-1": "374i 105 160 309 449 457 515 573 611 635 700 865 1476 1484 1854 2952 3319 3430", "structure_Å": "C1 0.00 0.00 1.48; H2 -0.82 -0.86 1.79; H3 0.07 0.52 2.45; N4 1.60 -1.27 1.94; H5 2.29 -0.76 2.50; H6 1.24 -2.07 2.48; Al(s) 1.50 -1.12 0.02; Ru(s) -1.16 -1.03 0.04; Ru(s) 0.57 1.34 0.07"}}, "notes": ["Past the top further bonds part, to give NH2* + CH* + H*, so the path doesn't end at the equation's products, and any backward rate follows only from detailed balance."], "run_times": ["a search for a fragment's poses with the learned potential PET-MAD (70 atoms): 167 s on 16 vCPUs (Intel Xeon).", "a search for a step's saddles with the learned potential PET-MAD (70 atoms): 641 s on 16 vCPUs (Intel Xeon).", "rev-vdW-DF2 search for a saddle and its ends in our DFT code, with the learned potential PET-MAD choosing the steps (70 atoms): 898 s on 16 vCPUs (AMD EPYC).", "rev-vdW-DF2 relaxation of a slab in our DFT code (64 atoms): 22 s on 16 vCPUs (AMD EPYC).", "rev-vdW-DF2 single point on a slab in our DFT code, with a search for lower electronic states, 3 runs (64 to 70 atoms): 40 to 566 s each on 16 vCPUs (AMD EPYC, Intel Xeon).", "r²SCAN+rVV10 single point on a slab in our DFT code, with a search for lower electronic states, 2 runs (64 to 70 atoms): 60 to 237 s each on 16 vCPUs (AMD EPYC, Intel Xeon).", "optB88-vdW single point on a slab in our DFT code, with a search for lower electronic states, 2 runs (64 to 70 atoms): 61 to 64 s each on 16 vCPUs (Intel Xeon).", "RPBE single point on a slab in our DFT code, with a search for lower electronic states, 2 runs (64 to 70 atoms): 22 to 32 s each on 16 vCPUs (Intel Xeon).", "searches for saddles and their ends with a learned potential, and not DFT (70 atoms): 10 s on one shared H100.", "rev-vdW-DF2 force constants of an adsorbate by finite differences in our DFT code (70 atoms): 281 s on 16 vCPUs (AMD EPYC)."]}